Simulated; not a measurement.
{"formula": "FeSe", "space_group": "P4/nmm", "property": "sound speeds, the Debye temperature, and rough estimates of the thermal conductivity", "method": {"name": "Christoffel's equation for sound, starting from the crystal as relaxed in PBE+U (U = 3.5 eV on Fe)", "program": "dft", "run_in": "PBE+U", "by_quantity": ["Debye temperature, longitudinal speed of sound, transverse speed of sound: PBE+U, from the elastic constants"], "in_general": "The elastic constants, from strained cells in the ground state's own method, give the speeds and the Debye temperature. Cahill's model gives the conductivity of a glass, and Slack's formula a rough one for the crystal, with no scattering calculated and the anharmonicity guessed from Poisson's ratio. In our test on 51 measured crystals, with r²SCAN's elastic constants, Slack's was typically off by a factor of 2.6, either way. The ground state's own program gives the stresses. Our own scripts fit the elastic constants to them, and apply the published formulas."}, "caution": "Some of these results are doubtful; see the notes after them.", "values": {"longitudinal_sound_speed_of_a_polycrystal_in_km/s": 1.97, "shear_sound_speed_of_a_polycrystal_in_km/s": 1.22, "Debye_mean_of_the_sound_speeds_in_km/s": 0.76, "highest_sound_speed_in_any_direction_in_km/s": 3.47, "lowest_sound_speed_in_any_direction_in_km/s": 0.48, "acoustic_impedance_of_a_polycrystal_in_MRayl": 8.0, "Debye_temperature_from_the_elastic_constants_in_K": 75, "least_lattice_thermal_conductivity_at_300_K_by_Cahill's_model_in_W/(m_K)": 0.27, "lattice_thermal_conductivity_at_300_K_by_Slack's_formula_in_W/(m_K)": 0.2}, "structure": {"origin_choice": 2, "cell": {"a": 4.257, "c": 6.086}, "sites": [["Fe", "2a", 0.75, 0.25, 0], ["Se", "2c", 0.25, 0.25, 0.224]], "relaxed_in": "PBE+U (U = 3.5 eV on Fe)", "starting_structure": "a measured one from the Crystallography Open Database"}, "notes_on_the_results": {"notes": ["Sound, from the elastic constants by the DFT code's PBE+U: in a polycrystal 1.97 km/s lengthwise and 1.22 in shear, from a bulk modulus of 7.6 GPa, a shear modulus of 6.0 GPa and a density of 4.06 g/cm³. Its acoustic impedance is 8.0 MRayl.", "The three waves' speeds in km/s are 3.47, 2.24 and 0.48 along a; 0.70, 0.48 and 0.48 along c. Over all directions they range from 0.48 to 3.47.", "Debye temperature: 75 K, from a mean speed of 0.76 km/s, which is over the single crystal's directions and weights the slowest waves most.", "Cahill's model gives 0.27 W/(m K) at 300 K for the conductivity that its lattice would have as a glass, which is roughly the least that it could have.", "Slack's formula gives 0.24 W/(m K) at 300 K, for 4 atoms in the primitive cell and a Grüneisen parameter of 1.24, which is only guessed from Poisson's ratio, 0.19. No scattering of phonons was calculated. That is under the value for a glass, so one of the two estimates has failed here.", "PBE+U has no long-range dispersion forces, so any speed that rests on contacts between neutral layers, chains or molecules is unsure."], "on_the_method": {"caveats": ["PBE+U has no long-range dispersion forces, so any speed that rests on contacts between neutral layers, chains or molecules is unsure.", "Its layers, chains or molecules are all but unbound in this functional, so its volume probably depends on where the relaxation stopped."]}}, "run_times": {"this_calculation": ["PBE+U relaxation in a fixed cell for the elastic constants, 5 runs (4 atoms, 150 k-points, spin-polarised): from 8 s (1 step) to 27 s (4 steps) on 4 vCPUs (AMD EPYC), summing to 1.8 min."]}}